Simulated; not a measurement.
{"formula": "BaAu2SnSb", "space_group": "I-4m2", "property": "optical response and colour of a metal", "method": {"name": "r²SCAN+rVV10", "program": "dft", "known_error": "In our tests on 21 metals, its reflectance near 633 nm missed the measured one by 4 percentage points in the median, but by 19 to 28 in copper, TiN and AuAl₂, and in an earlier test by 38 in VN."}, "notes": ["The spectrum is that of independent particles, without local fields or spin–orbit coupling. The free electrons' damping isn't calculated, but taken as 0.1 eV. The transitions between bands are smeared by 0.1 eV, and their lifetimes, which would smooth peaks and dips, are left out.", "A reflectance is a flat surface's at normal incidence, and the colour is that of its mirror reflection in daylight. They and ε are means over polarisations. The film is free-standing and has that mean ε, and the sunlight is AM1.5G. The sphere is far smaller than the wavelength, and a value for a range is a mean over photon energy. The dip is the lowest clear local minimum from 390 to 750 nm, and its place is only rough.", "r²SCAN+rVV10 puts the filled d bands of Au too high, so any transitions from them begin too low, in a true metal by some tenths of an eV.", "The lowest plasmon is taken as the first energy at which ε₁ rises through zero with an ε₂ under 2, or under 5 if that zero is sharp. The strongest peak of energy loss can lie far higher. Over 8 eV ε₁ often grazes zero, so the plasmon can be many eV wide, and another zero could have counted. Its energy hasn't been tested against measurement."], "structure": {"cell": {"a": 4.759, "c": 11.637}, "sites": [["Ba", "2a", 0, 0, 0], ["Au", "4e", 0, 0, 0.3827], ["Sn", "2c", 0, 0.5, 0.25], ["Sb", "2d", 0, 0.5, 0.75]], "relaxed_in": "r²SCAN+rVV10", "starting_structure": "a calculated one from the Alexandria database"}, "values": {"unscreened_plasma_energy_of_free_electrons_eV": 3.92, "least_unscreened_plasma_energy_over_polarisations_eV": 3.32, "polarisation_of_plasmon_and_onset": "across c", "lowest_plasmon_eV": 11.47, "interband_onset_eV": null, "reflectance_percent": {"450 nm": 41, "550 nm": 49, "633 nm": 65, "650 nm": 66}, "permittivity_at_633_nm": {"ε1": -6.2, "ε2": 9.8}, "dip_in_reflectance": {"wavelength_nm": 440, "reflectance_percent": 41}, "interband_ε2": {"0.5 eV": 104, "0.75 eV": 57, "1 eV": 36, "1.25 eV": 20, "1.5 eV": 15, "2 eV": 9.2, "3 eV": 11, "5 eV": 5.9}, "plasmonic_quality_−ε1/ε2_at_633_nm": 0.64, "colour_CIELAB": {"L*": 77, "a*": 9, "b*": 11, "C*": 14}, "sunlight_absorbed_by_an_opaque_piece_percent": 38, "daylight_through_a_10_nm_film_percent": 45, "width_of_hyperbolic_range_eV": 0.0, "absorption_of_a_small_sphere_in_water_um2_per_um3": {"400 to 700 nm": 23, "700 to 1350 nm": 4.3}, "mean_interband_ε2_from_800_to_2500_nm": 42}, "ground_state": {"method": "r²SCAN+rVV10", "program": "dft", "energy_above_hull_meV_per_atom": 94, "magnetic_order": "none"}, "notes_on_the_results": {"notes": ["The free electrons' plasma energy is 3.92 eV (4.2 across c and 3.3 along c). The plasmon is given for light polarised across c, where the crystal conducts best. That polarisation's ε₁ first rises through zero at 2.82 eV, but with an ε₂ of 8.7 that is too damped to count as a plasmon. The lowest zero that is sharp, or has little loss, is the plasmon at 11.47 eV.", "Up to 8 eV, the mean ε₂ of the transitions between bands has a local peak of 12 at 3.2 eV. For light polarised across c, the ε₂ of the transitions between bands is already over 1 at 0.3 eV, the lowest energy that is looked at, so no onset is given. A clear window, in which it stays under 1 just above the plasmon, is looked for only where the plasmon lies under 5 eV.", "At 633 nm, by axis, ε is −11 + 7.1i across c and 4.0 + 15i along c. Depending on the polarisation, it reflects 75% across c and 45% along c, a contrast of 30 points.", "Between 0.5 and 5 eV, a small sphere of it in water absorbs with its most prominent peak at 2.28 eV, where its cross-section for each volume is 29 μm² per μm³ and ε is −4.2 + 6.5i for the polarisation that absorbs most. By 5 eV that cross-section has risen further, to 85. The sphere's plasmon needs ε₁ near −3.5 and a small ε₂.", "From 1.06 eV to 2.82 eV, ε₁ is negative for one polarisation and positive for another, and that is the widest of several such stretches. But to count as hyperbolic it has to be larger in size than ε₂ in both, and no such range is 0.05 eV wide. Within that stretch it comes nearest at 2.30 eV, where ε is −3.9 + 6.6i across c and 6.3 + 11i along c."]}, "run_times": {"this_property": ["r²SCAN+rVV10 single point with independent-particle optics (5 atoms, 512 k-points, 81 bands, k·p interpolation between the k-points): 1.9 min on 4 vCPUs (Intel Xeon)."]}}